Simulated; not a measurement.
{"formula": "NaH", "space_group": "Pm-3m", "property": "relaxed structure and formation energy", "method": {"name": "r²SCAN", "program": "dft", "known_error": "On compounds other than oxides and halides in our tests, it missed measured formation enthalpies by 0.06 eV per atom and volumes by 1.6% on average. Its competing phases and elements may have used any of our builds. Put on one zero, their energies agreed within 0.13 meV per atom in nine of ten, but about one magnetic run in fifty ended in another state."}, "notes": ["A learned potential took the relaxation's first steps, and DFT finished it. No distortion of lower symmetry was looked for, except any that an order of spins or orbitals brings, so the crystal may be unstable against one.", "The hull is built from a list of measured and predicted phases of these elements, in the same method. Most of those were relaxed by a learned potential and then loosely by DFT, which in a few left the potential's cell as it was.", "The formation energy leaves out zero-point energy, which matters with so much hydrogen.", "The formation energy is relative to bcc Na and H₂ molecules.", "The relaxed crystal is itself among the listed phases, one from the Materials Project.", "The gap in r²SCAN is typically 20 to 30% too narrow, by our tests."], "caution": "Some of these results are doubtful; see the notes after them.", "structure": {"cell": {"a": 2.933}, "sites": [["Na", "1a", 0, 0, 0], ["H", "1b", 0.5, 0.5, 0.5]], "relaxed_in": "r²SCAN", "before_relaxation": {"source": "a calculated one from the Open Quantum Materials Database", "space_group": "Pm-3m", "cell": {"a": 2.896}, "sites": [["Na", "1a", 0, 0, 0], ["H", "1b", 0.5, 0.5, 0.5]]}}, "values": {"formation_energy_eV_per_atom": -0.133, "energy_above_hull_meV_per_atom": 156, "cohesive_energy_eV_per_atom": 1.84, "band_gap_eV": 1.6, "gap_is_direct": false, "least_direct_gap_eV": 5.16, "density_g_per_cm3": 1.58, "volume_Å3_per_atom": 12.61, "magnetic_order": "none", "dimensions_of_bonding": 3, "is_polar": false, "nearest_neighbours_Å": {"Na–H": 2.54}, "neighbours": {"Na": "8 H at 2.54 Å [NaH₈ cube]", "H": "8 Na at 2.54 Å"}, "shortest_distances_of_other_pairs_Å": {"Na–Na": 2.93}, "lowest_mixture_of_other_formulas": [{"formula": "H2", "share_of_atoms": 0.5}, {"formula": "Na", "share_of_atoms": 0.5}], "energy_above_that_mixture_meV_per_atom": -133}, "measured": ["Measured on NaH (Fm-3m): cohesive energy 91.8 kcal/mol (298 K).", "Measured on NaH (Fm-3m): cohesive energy 1.99 eV per atom (298 K).", "Measured on NaH (Fm-3m): density 1.39 g/cm³ (relative density).", "Measured on NaH (rock salt, Fm-3m): density 1.38 g/cm³ (direct determination).", "Measured on NaH (rock salt, Fm-3m): density 1.36 g/cm³ (X-ray density).", "Measured on NaH (Fm-3m): formation enthalpy -56.3 kJ/mol (at 298 K, from a table of selected values).", "Measured on NaH (rock-salt, Fm-3m): formation enthalpy -0.297 eV/atom (298 K).", "Measured on NaH (Fm-3m): volume 14.53 Å³/atom (diffraction)."], "notes_on_the_results": {"notes": ["In a separate calculation of its elastic constants at 0 K, a strain lowered the structure's energy, so it came out mechanically unstable. These values are for it undistorted.", "Through its 8 H, Na shares faces with 6 Na, edges with 12 Na, and corners with 8 Na.", "The crystal lies 156 meV per atom above another structure of this formula, a measured one (COD 9008680) in space group Fm-3m. That structure has a formation energy of −0.288 eV per atom and 13.8 Å³ per atom, and is listed with 2 atoms in its primitive cell. On its own mesh of k-points, that structure's gap is 4.6 eV in r²SCAN.", "No moments survive from a start with parallel spins.", "The band gap is indirect, from R to X. The least direct gap lies at X."]}, "run_times": {"relaxation_and_ground_state": ["r²SCAN single point (2 atoms, 500 k-points, spin-polarised): 4 s on 4 vCPUs (AMD EPYC).", "r²SCAN relaxation, 2 runs (2 atoms): 5 s (500 k-points, 5 steps) and 6 s (1,458 k-points, 2 steps) on 4 vCPUs (AMD EPYC).", "r²SCAN single point with band energies, 2 runs (2 atoms, 500 k-points): 4 s (bands at 6 k-points) and 5 s (bands at 86 k-points) on 4 vCPUs (AMD EPYC).", "Together these used 96 vCPU-seconds."]}}